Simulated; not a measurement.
{"property": "how strain changes a point defect's energies", "host": "fcc Al", "formula": "Al", "defect": "P on a site of Al", "symbol": "P_Al", "method": "Plane-wave PAW DFT, in a supercell of 108 sites with 8×8×8 k-points, Methfessel–Paxton smearing of 0.2 eV and the defect's own symmetry, at 0 K and without vibrations, dispersion or spin–orbit coupling. It started on that site and was rattled and relaxed, and no other site was searched. PBEsol relaxed the atoms to 0.005 eV/Å without strain, and to 0.01 at each strain of the series. r²SCAN and RPBE each moved the atoms again, without strain. Each method has its own lattice and elastic constants, and its cutoff's middle is 390 eV in PBEsol, 450 eV in r²SCAN and 390 eV in RPBE. Each relaxed cell was searched for lower electronic states of that symmetry. A strained one starts from the unstrained structure and magnetic order, so another form may come lower under strain. Dipoles come from the stress less the perfect supercell's, averaged over the defect's own symmetry.", "known_error": "On about 4×4×4 k-points the main method (PBEsol, or RPBE in Fe, Co and Ni) missed 63 measured volumes of solutes and vacancies in elemental metals by just over 25% of their mean size on average, with every clear sign right, which narrowly fails a mark that was set beforehand. It was worst in iron and for both vacancies that were checked, whose contractions came out about twice the measured ones. No compound was checked. The series' departures from straight lines depend on the k-mesh, and are unsure.", "definitions": "Strain and stress are positive in tension. The conventional cell's a lies along x and its b in the plane of x and y, and tensors are listed as xx, yy, zz, yz, xz and xy. The elastic dipole is minus the formation energy's slope in the strain, with the atoms' chemical potentials fixed. The relaxation volume is that energy's slope in the pressure, where 1 Å³ is 6.24 meV/GPa. It's the crystal's change of volume at a fixed number of sites. An atom's listed neighbours are only its nearest, and may leave out bonds that are over about a tenth longer. Under biaxial strain the crystal is a film on the named plane with a free face, and under uniaxial stress a bar along the named direction with free sides, both by linear elasticity.", "notes": [], "host_crystal": {"space_group": "Fm-3m", "a_b_c_Å": {"PBEsol": [4.015, 4.015, 4.015], "r²SCAN": [3.994, 3.994, 3.994], "RPBE": [4.065, 4.065, 4.065]}, "volume_per_atom_Å3": {"PBEsol": 16.18, "r²SCAN": 15.93, "RPBE": 16.8}, "bulk_modulus_GPa": {"PBEsol": 82, "r²SCAN": 92, "RPBE": 76}, "elastic_constants_in_PBEsol_GPa": {"C11": 118, "C12": 64, "C44": 36}}, "structure_in_PBEsol": {"point_group_within_0.04_Å": "m-3m", "in_words": "One P has 12 Al at 2.82 Å, and lies on a site of Al, which in the perfect crystal has 12 neighbours at a mean 2.84 Å.", "nearest_atoms_Å": ["P 0.00 0.00 0.00", "Al 1.99 1.99 0.00", "Al 1.99 0.00 1.99", "Al 1.99 0.00 -1.99", "Al -1.99 1.99 0.00", "Al -1.99 -1.99 0.00", "Al 0.00 -1.99 -1.99", "Al -1.99 0.00 1.99", "Al 0.00 1.99 1.99", "Al 0.00 -1.99 1.99", "Al 1.99 -1.99 0.00", "Al -1.99 0.00 -1.99", "Al 0.00 1.99 -1.99"]}, "Bader_charges_and_volumes_in_PBEsol": "P -1.59 e and 22.9 Å³", "elastic_dipole_eV": {"PBEsol": [-1.3, -1.3, -1.3, 0.0, 0.0, 0.0], "r²SCAN": [-1.2, -1.2, -1.2, 0.0, 0.0, 0.0], "RPBE": [-1.1, -1.1, -1.1, 0.0, 0.0, 0.0]}, "relaxation_volume_Å3": {"PBEsol": -2.6, "r²SCAN": -2.1, "RPBE": -2.3}, "slopes_of_the_formation_energy": {"meV_per_%_of_biaxial_strain": {"(1 1 1)": {"PBEsol": 15, "r²SCAN": 14, "RPBE": 12}}, "meV_per_%_of_strain_under_uniaxial_stress": {"[1 0 0]": {"PBEsol": 4, "r²SCAN": 4, "RPBE": 3}}}, "agreement_of_the_methods": "Each of the defect's volumes and slopes has 3 methods. Of the 2 that aren't close to zero, they agree on every sign, and their range is a median 20% of the largest size.", "series_in_PBEsol": {"hydrostatic_pressure": {"volume_change_%": [-1.5, 0.0, 1.5], "pressure_GPa": [1.28, 0.0, -1.19], "defect": {"change_in_formation_energy_meV": [-20, 0, 19], "mean_distance_from_P_to_its_12_nearest_Al_Å": [2.805, 2.819, 2.834]}}, "biaxial_strain_on_(1 1 1)": {"strain_%": [-2.0, -1.0, 0.0, 1.0, 2.0], "stress_GPa": [-3.16, -1.48, 0.0, 1.28, 2.36], "volume_change_per_unit_strain": 1.12, "defect": {"change_in_formation_energy_meV": [-34, -14, 0, 16, 27], "mean_distance_from_P_to_its_12_nearest_Al_Å": [2.8, 2.809, 2.819, 2.83, 2.841]}}, "uniaxial_stress_along_[1 0 0]": {"strain_%": [-1.0, 0.0, 1.0], "stress_GPa": [-0.74, 0.0, 0.73], "volume_change_per_unit_strain": 0.3, "defect": {"change_in_formation_energy_meV": [-1, 0, 7], "mean_distance_from_P_to_its_12_nearest_Al_Å": [2.817, 2.819, 2.823]}}}, "run_times": ["PBEsol relaxation, in the DFT code (108 atoms): 38 s on 16 vCPUs (Intel Xeon).", "PBEsol relaxation and search for lower states of the perfect supercell, in the DFT code (108 atoms): 41 s on 16 vCPUs (AMD EPYC).", "PBEsol relaxation and search for lower states, in the DFT code (108 atoms): 822 s on 16 vCPUs (Intel Xeon).", "PBEsol relaxations and searches for lower states under strain of the perfect supercell, in the DFT code, 3 runs (108 atoms): 75 to 304 s each on 16 vCPUs (AMD EPYC).", "PBEsol relaxations and searches for lower states under strain, in the DFT code, 2 runs (108 atoms): 378 to 625 s each on 16 vCPUs (AMD EPYC, Intel Xeon).", "PBEsol relaxations and searches for lower states under strain, in the DFT code, in which at least one calculation stopped for want of memory (108 atoms): 373 s on 16 vCPUs (Intel Xeon).", "PBEsol relaxations and searches for lower states under strain, in the DFT code, in which at least one calculation stopped for want of memory (108 atoms): 216 s on 32 vCPUs (Intel Xeon).", "PBEsol relaxations and searches for lower states under strain, in the DFT code (108 atoms): 1,219 s on 32 vCPUs (AMD EPYC).", "r²SCAN relaxation and search for lower states of the perfect supercell, in the DFT code (108 atoms): 57 s on 16 vCPUs (AMD EPYC).", "r²SCAN relaxation and search for lower states, in the DFT code (108 atoms): 141 s on 16 vCPUs (AMD EPYC).", "RPBE relaxation and search for lower states of the perfect supercell, in the DFT code (108 atoms): 39 s on 16 vCPUs (AMD EPYC).", "RPBE relaxation and search for lower states, in the DFT code (108 atoms): 84 s on 16 vCPUs (AMD EPYC)."]}